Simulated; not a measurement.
{"material": "amorphous Al₃₂Zn₂₅P₂₃B₂₀ oxide", "nominal_atomic_percent": {"Al": 12.28, "B": 7.68, "O": 61.61, "P": 8.83, "Zn": 9.6}, "how_its_cells_were_made": "The learned potential PET-MAD-S 1.6 cooled 6 melts of about 102 atoms (starting temperature 3900 to 4200 K) at 110 K/ps, with its pressure corrected to DFT's, to 45% of their starting temperature, and then to 300 K in a few ps. VASP, in r²SCAN+rVV10 without spin, then relaxed each glass's atoms and volume at 0 K. Springs kept the hot anions from pairing. So fast a quench leaves more disorder than a real glass has, and the composition may really crystallise or unmix.", "cell": "Number 4 of 6. One cell's values scatter about the glass's.", "atoms_in_the_cell": {"Al": 11, "B": 8, "O": 61, "P": 9, "Zn": 10}, "structure": {"method": "A learned potential's quench, last relaxed in r²SCAN+rVV10 by our DFT code.", "cubic_cell_side_angstrom": 10.6, "positions_angstrom": {"Al": [[8.54, 1.88, 8.65], [1.95, 7.86, 0.14], [1.42, 4.31, 8.53], [2.78, 4.97, 5.24], [3.06, 6.63, 2.48], [0.91, 1.16, 7.81], [7.1, 10.16, 10.04], [10.57, 8.6, 6.6], [7.03, 2.9, 0.19], [5.0, 7.99, 0.4], [6.03, 5.59, 5.67]], "B": [[3.14, 10.11, 4.15], [7.01, 1.6, 2.16], [7.64, 3.15, 5.98], [1.18, 7.18, 4.51], [2.38, 2.48, 6.53], [2.17, 10.38, 6.29], [0.54, 1.2, 10.21], [6.5, 3.97, 8.09]], "O": [[0.81, 7.42, 7.53], [5.3, 6.86, 9.71], [6.08, 7.34, 6.15], [4.43, 10.08, 3.79], [8.67, 9.52, 0.05], [6.06, 3.59, 9.33], [1.71, 0.74, 9.54], [10.28, 1.48, 9.15], [2.89, 4.98, 3.36], [5.96, 1.87, 1.3], [2.32, 5.37, 7.47], [6.13, 5.06, 7.46], [8.22, 5.87, 9.21], [8.34, 2.14, 5.33], [5.02, 3.56, 3.25], [0.4, 8.68, 0.52], [2.53, 1.07, 6.54], [7.47, 1.3, 9.92], [9.63, 0.03, 4.92], [3.34, 0.31, 0.84], [1.02, 10.05, 7.02], [7.01, 9.98, 5.91], [2.98, 2.91, 1.92], [2.53, 3.25, 5.51], [9.6, 9.59, 2.38], [4.38, 5.33, 5.54], [0.42, 1.34, 0.92], [6.93, 0.52, 2.93], [8.5, 0.52, 7.55], [7.1, 4.11, 5.24], [2.77, 9.16, 9.75], [6.9, 9.44, 8.41], [8.71, 3.44, 9.76], [3.37, 7.66, 7.43], [2.81, 9.58, 5.42], [0.36, 4.06, 1.95], [1.86, 2.78, 7.81], [1.82, 7.61, 3.37], [2.07, 6.68, 9.44], [2.07, 0.01, 3.45], [8.98, 7.4, 1.38], [10.5, 1.85, 6.48], [6.92, 4.56, 0.98], [10.48, 2.19, 4.0], [6.16, 7.14, 1.54], [10.08, 5.38, 0.05], [6.71, 6.01, 3.76], [4.56, 7.25, 3.42], [3.42, 7.79, 1.15], [10.29, 4.61, 8.27], [5.77, 9.56, 0.42], [1.4, 6.06, 5.17], [8.91, 8.75, 7.06], [4.17, 0.56, 9.0], [8.04, 2.52, 2.0], [6.74, 8.49, 3.57], [0.22, 8.13, 4.94], [1.52, 6.16, 1.22], [4.09, 5.11, 1.39], [1.54, 4.09, 10.27], [7.5, 3.07, 7.42]], "P": [[3.8, 4.02, 2.49], [9.28, 4.84, 9.39], [2.19, 6.88, 7.91], [6.05, 7.22, 3.09], [9.78, 1.54, 5.17], [7.8, 9.8, 7.21], [0.82, 4.88, 0.79], [3.18, 0.02, 9.93], [9.54, 8.77, 1.06]], "Zn": [[5.48, 8.9, 5.19], [9.94, 2.45, 2.18], [5.09, 0.07, 1.97], [8.06, 9.94, 3.91], [5.28, 5.08, 10.44], [0.57, 9.4, 3.47], [7.72, 6.28, 0.55], [6.81, 4.19, 2.96], [5.27, 7.08, 7.83], [2.11, 1.28, 2.02]]}}, "density": {"method": "The volume that VASP's r²SCAN+rVV10 gave after the learned potential's quench.", "known_error": "It was 4% from the measured density (root mean square) in 45 oxide glasses and dense films.", "g_per_cm3": 3.2}, "thermal_conductivity": {"method": "Calculated by the harmonic theory of Allen and Feldman, in r²SCAN+rVV10 without spin, by our plane-wave PAW DFT code. That relaxed the cell's atoms again at its volume, to 0.003 eV/Å, and found its force constants by perturbation theory, at 500 eV and Γ. They were interpolated to 4×4×4 wavevectors, with the long-ranged forces of the Born charges. A mode's diffusivity sums its couplings to the others by the heat flux, and we gave that sum's delta function a Gaussian's standard deviation of 1.4 meV, which is four spacings of the lower half of the modes. The modes have Bose–Einstein statistics, and the structure is frozen at every temperature. Anharmonicity, the long free paths of sound waves, any electrons' heat and a film's interfaces are left out.", "known_error": "It usually reads low, and it failed its check on films. For about 55 bulk oxide glasses at room temperature, it gave a median 0.8 of the measured value, and 0.65 to 1.1 for eight in ten. About a quarter of those were measured as diffusivities, which we multiplied by our own heat capacities. For 19 oxide and nitride films the median was 0.8 too, but that range was 0.5 to 1.6, and it predicted the changes between one laboratory's films no better than assuming none. In–Zn and In–Ga–Zn oxides read 0.45 to 0.75, and no oxide of Hf or Zr could be checked. Other temperatures are nearly unchecked, and the cold values can be much lower still, as Si₃N₄'s was at 100 K.", "at_300_k_w_per_m_k": 0.659, "along_x_y_and_z_at_300_k_w_per_m_k": [0.63, 0.673, 0.673], "by_temperature_w_per_m_k": {"100 K": 0.35, "150 K": 0.471, "200 K": 0.555, "250 K": 0.615, "300 K": 0.659, "400 K": 0.719, "500 K": 0.757, "600 K": 0.782}}, "dielectric_response": {"method": "Perturbation theory in r²SCAN+rVV10 by our DFT code, on a shifted 2×2×2 mesh, with the ions' part from the harmonic modes at Γ. One soft mode can dominate that part in a cell.", "known_error": "These weren't themselves checked against measurements. In 356 oxide cells both constants were a median 2% above those of a method in VASP, whose static constant erred by about 25% against measured oxides. That one was 1.6 to 1.8 times too high for five of nine films with much La or Zr, and only 0.4 to 0.6 of the four highest measured constants, those of Nb₂O₅, SrTa₂O₆, LaLuO₃ and a bismuth borate.", "electronic_dielectric_constant": 2.62, "static_dielectric_constant": 7.48, "mean_born_charges_e": {"Al": 2.91, "B": 2.15, "O": -1.67, "P": 3.46, "Zn": 2.14}}, "run_times": ["r²SCAN+rVV10 relaxation, perturbation theory with a field and Allen–Feldman sums in our DFT code (99 atoms): 372 s on 16 vCPUs (AMD EPYC)."]}